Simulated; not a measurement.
{"formula": "YTa6Sn6", "space_group": "P6/mmm", "property": "electric field gradients and quadrupole couplings", "method": {"name": "r²SCAN", "program": "dft", "known_error": "In our tests on 74 crystals, 83 quadrupole couplings of various elements lay typically 10% from the measured ones, and within 25% four times in five, though small ones can be far off."}, "notes": ["The gradients are for atoms at rest. Vzz is the tensor's principal value of largest size. A coupling is the size of eQVzz/h, for the isotope's tabulated quadrupole moment Q (Stone, IAEA, INDC(NDS)-0833, 2021). A site's number counts its element's sites in the structure's order.", "Spin–orbit coupling is left out, which can move the gradients at and beside Ta and Sn. In our tests it moved some heavy elements' by next to nothing, and Bi's in Bi₂Se₃ by over half."], "caution": "Some of these results are doubtful; see the notes after them.", "structure": {"cell": {"a": 5.75, "c": 9.586}, "sites": [["Y", "1a", 0, 0, 0], ["Ta", "6i", 0.5, 0, 0.2493], ["Sn", "2c", "1/3", "2/3", 0], ["Sn", "2d", "1/3", "2/3", 0.5], ["Sn", "2e", 0, 0, 0.3294]], "relaxed_in": "r²SCAN", "starting_structure": "a guess, made by putting other elements into another crystal's structure, and relaxing or resizing it with learned potentials"}, "values": {"sites": {"Y": {"Vzz_1e21_V_per_m2": -2.69, "asymmetry": 0.0}, "Ta": {"Vzz_1e21_V_per_m2": -31.8, "asymmetry": 0.89, "Vzz_axis": "at right angles to c", "isotope": "181Ta", "quadrupole_coupling_size_MHz": 2434, "highest_NQR_line_MHz": 477}, "Sn1": {"Vzz_1e21_V_per_m2": -17.2, "asymmetry": 0.0}, "Sn2": {"Vzz_1e21_V_per_m2": -23.0, "asymmetry": 0.0}, "Sn3": {"Vzz_1e21_V_per_m2": 15.0, "asymmetry": 0.0}}}, "ground_state": {"method": "r²SCAN", "program": "dft", "energy_above_hull_meV_per_atom": 0, "magnetic_order": "none"}, "notes_on_the_results": {"notes": ["By Löwdin's projections, Ta's d orbitals hold 4.18 electrons, and dxy + dx²−y² − (dxz + dyz)/2 − dz² is −0.21, with z along the axis of Vzz. These counts move charge from anions to cations, so they compare only between sites with like neighbours, and to about 0.03 electron. A positive imbalance makes Vzz more positive, but uneven p orbitals, which aren't counted, often outweigh it.", "At Y, Sn1, Sn2 and Sn3, a coarser mesh of k-points may change the gradient by up to a quarter, or by 0.04 × 10²¹ V/m² where it is small.", "Where the asymmetry is near 1, Vzz's sign and axis say little."]}, "run_times": {"this_property": ["r²SCAN single point with electric field gradients (13 atoms, 847 k-points): 10 s on 16 vCPUs (AMD EPYC).", "r²SCAN single point with electric field gradients (13 atoms, 486 k-points): 25 s on 4 vCPUs (AMD EPYC).", "r²SCAN single point (13 atoms, 486 k-points): 29 s on 4 vCPUs (AMD EPYC).", "Together these used 6.3 vCPU-minutes."]}}